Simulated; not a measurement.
{"formula": "Tl3Y2PuS6", "space_group": "C2/m", "property": "band gap", "method": {"name": "HSE06, without phonons or spin–orbit coupling", "program": "dft", "known_error": "We have no test on such magnets, and in our tests on four magnetic dioxides of actinides HSE06 missed the measured gap by 0.3 eV on average."}, "notes": ["Whether the gap is direct is judged in the zone of the magnetic cell, which is twice as large as the crystal's primitive cell and folds its bands.", "Spin–orbit coupling, which is left out, splits a partly filled f shell, and may change this gap markedly.", "The remaining notes are on the crystal's structure and ground state.", "A partly filled 5f shell has several states in r²SCAN, and a calculation can end in one that is up to 0.1 eV per atom above the lowest, with another gap and another ranking of the magnetic orders.", "r²SCAN puts the filled 5f levels of plutonium too high and the empty ones too low, so the real gap may be much wider than r²SCAN's.", "r²SCAN+rVV10 can choose the wrong magnetic order, or give one to a crystal that really has none."], "caution": "The crystal's structure or ground state is in some doubt; see the notes after the results.", "values": {"band_gap_eV": 2.31, "gap_type": "direct", "least_direct_gap_eV": 2.31, "band_gap_with_spin_orbit_eV": null}, "structure": {"cell": {"a": 6.987, "b": 12.095, "c": 7.78, "beta": 107.38}, "sites": [["Tl", "2a", 0, 0, 0], ["Tl", "4g", 0, 0.3341, 0], ["Y", "4h", 0, 0.1667, 0.5], ["Pu", "2d", 0, 0.5, 0.5], ["S", "4i", 0.2284, 0, 0.7], ["S", "8j", 0.2363, 0.3308, 0.7012]], "relaxed_in": "r²SCAN+rVV10", "starting_structure": "a calculated one from the Alexandria database"}, "ground_state": {"method": "r²SCAN+rVV10", "program": "dft", "energy_above_hull_meV_per_atom": 0, "band_gap_eV": 0.97, "band_gap_with_spin_orbit_eV": 0.8, "magnetic_order": "antiferromagnetic"}, "notes_on_the_results": {"notes": ["HSE06 with spin–orbit coupling isn't set up here for magnets. The change that the coupling makes in r²SCAN+rVV10 would leave a gap of 2.14 eV, but what it does to this partly filled shell there needn't hold in HSE06.", "The remaining notes are on the crystal's structure and ground state.", "The ground state's moments on plutonium are the spins alone, without the orbital moments that spin–orbit coupling brings. The real moments on plutonium, and their order, may be quite different, or they may vanish.", "In its magnetic order, a distortion strains the crystal by up to 0.2% and shifts atoms by up to 0.02 Å, which is averaged out in the structure that is given."]}, "run_times": {"this_property": ["HSE06 single point with band energies, 2 runs (24 atoms, 18 k-points, bands at 9 k-points, spin-polarised): 47 to 99 min each on 32 vCPUs (Intel Xeon).", "PBEsol+U single point, 2 runs (24 atoms, 6 k-points, spin-polarised): 47 s to 5.7 min each on 4 vCPUs (Intel Xeon).", "PBEsol+U search for the lowest filling of the orbitals (24 atoms, 6 k-points, spin-polarised, light settings): 4.9 min on 4 vCPUs (Intel Xeon).", "Together these used 78 vCPU-hours."]}}